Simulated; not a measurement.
{"formula": "LuCo3B2", "space_group": "P6/mmm", "property": "relaxed structure and ground state", "method": {"name": "B3LYP", "program": "dft", "in_general": "The crystal is relaxed with density functional theory in a plane-wave PAW code, using B3LYP, a hybrid functional that was fitted to molecules, with a fifth of exact exchange, with spin. DFT starts from a learned potential's guess (PET-MAD or PET-OMat) where that lies near the starting structure, and from the starting structure too where the guess goes far. A few collinear magnetic orders are tried wherever a moment survives, and the relaxation keeps the starting symmetry unless such an order lowers it. All this is at 0 K, for perfectly ordered crystals, without zero-point energy, spin–orbit coupling, a Hubbard U or long-range dispersion forces. Here r²SCAN relaxes each crystal first and searches its magnetic orders. B3LYP then relaxes it again on a coarser k-mesh, and its energy is corrected to the usual mesh by the change that r²SCAN shows between the two. In HSE06, where we tested it, that leaves an error of about 2 meV per atom in an insulator, and up to 20 in a metal. Where both functionals give a crystal no moments and a gap of over 0.15 eV, and r²SCAN shows that the coarser mesh displaces its structure, that is corrected in the same way.", "caveats": ["In a magnetic alloy or element, B3LYP has several states of the d orbitals, and one of lower symmetry may lie below this one. In our tests in HSE06 one did in four of eight such metals, by 0.04 to 0.21 eV per atom. Opposed spins can themselves lower the symmetry and reach such a state, so the difference between the two orders may be off by as much.", "The hcp Co that was compared keeps the crystal's symmetry. In our tests in HSE06, a state of its d orbitals with lower symmetry lay up to 0.11 eV per atom below that, though still above fcc Co."]}, "notes": ["In a magnetic alloy or element, B3LYP has several states of the d orbitals, and one of lower symmetry may lie below this one. In our tests in HSE06 one did in four of eight such metals, by 0.04 to 0.21 eV per atom. Opposed spins can themselves lower the symmetry and reach such a state, so the difference between the two orders may be off by as much.", "B3LYP began from r²SCAN's result, and ran on a coarser k-mesh. Its energy is corrected to the usual mesh by the change that r²SCAN shows between the two, which in a metal leaves it uncertain by 5 to 20 meV per atom.", "The hcp Co that was compared keeps the crystal's symmetry. In our tests in HSE06, a state of its d orbitals with lower symmetry lay up to 0.11 eV per atom below that, though still above fcc Co."], "values": {"volume_Å3_per_atom": 10.82, "density_g_per_cm3": 9.55, "formation_energy_eV_per_atom": -0.289, "band_gap_eV": 0.0, "magnetic_order": "ferrimagnetic", "net_spin_moment_μB_per_formula_unit": 0.3, "largest_atomic_spin_moment_μB": 0.88}, "structure": {"cell": {"a": 5.056, "c": 2.933}, "sites": [["Lu", "1a", 0, 0, 0], ["Co", "3g", 0.5, 0, 0.5], ["B", "2c", "1/3", "2/3", 0]], "relaxed_in": "B3LYP", "starting_structure": "a measured one from the Crystallography Open Database", "before_relaxation": {"space_group": "P6/mmm", "cell": {"a": 4.959, "c": 3.035}, "sites": [["Lu", "1a", 0, 0, 0], ["Co", "3g", 0.5, 0, 0.5], ["B", "2c", "1/3", "2/3", 0]]}}, "measured": ["Measured at an unlisted temperature: a = 4.959 Å and c = 3.035 Å (Dopovidi Akademii Nauk Ukrains'koi RSR, Seriya A: Fiziko-Tekhnichni ta Matematichni Nauki, page 939, 1969; COD 1510620). The relaxed volume is 0.5% larger."], "notes_on_the_results": {"notes": ["Relaxed LuCo₃B₂: space group P6/mmm, 6 atoms in the primitive cell, 10.82 Å³ per atom, 9.55 g/cm³", "Neighbours: Lu has 6 B at 2.92 Å, 12 Co at 2.92 Å and 2 Lu at 2.93 Å. Co has 4 B at 2.07 Å, 4 Co at 2.53 Å and 4 Lu at 2.92 Å. B has 6 Co at 2.07 Å and 3 Lu at 2.92 Å [BCo₆Lu₃ tricapped trigonal prism].", "Formation energy: −0.289 eV per atom, from hcp Lu (space group P6_3/mmc, ferromagnetic in the lowest state that our search found in B3LYP, unlike the real metal), ferromagnetic fcc Co (space group Fm-3m; B3LYP puts this form 191 meV per atom lower than hcp Co) and α-rhombohedral B (space group R-3m).", "Magnetism: ferrimagnetic, with a net moment of 0.30 μB per formula unit (μ₀M = 0.054 T). Spins are opposed in 2/3 of the Co–Co pairs at 2.53 Å and in none at 2.93 Å. The moments within atomic spheres, whose radii are about 0.4 of each atom's shortest bond and so grow with it, are Lu −0.03; Co 0.67 and −0.88 μB. r²SCAN searched the magnetic orders from seven collinear starts, and its best with opposed spins was then relaxed in B3LYP, as were parallel spins. In B3LYP it lies 29 meV per Co below them, give or take 40 on these k-meshes, which is too little to rank them. In r²SCAN itself, the best order with opposed spins lies 8.9 meV per Co below parallel spins.", "r²SCAN had relaxed the crystal to 10.45 Å³ per atom.", "Band gap (B3LYP): none, so it is a metal."], "on_the_method": {"caveats": ["Its ground state is ferrimagnetic by opposed spins, unequal in size or number, on sites that are all alike in the starting structure."]}}, "run_times": {"this_calculation": ["r²SCAN single point, 16 runs: from 3 s (6 atoms, 588 k-points, light settings) to 50 s (12 atoms, 288 k-points, spin-polarised, light settings) on 4 vCPUs, summing to 3.5 min.", "r²SCAN single point, 2 runs (spin-polarised): 8 s (6 atoms, 1,700 k-points) and 18 s (12 atoms, 850 k-points) on 16 vCPUs (AMD EPYC).", "r²SCAN relaxation (6 atoms, 768 k-points, spin-polarised, 7 steps): 15 s on 4 vCPUs (AMD EPYC).", "r²SCAN relaxation, 3 runs (spin-polarised): from 15 s to 35 s (both of those: 6 atoms, 1,700 k-points, 5 steps) on 16 vCPUs, summing to 75 s.", "B3LYP single point, 6 runs (6 atoms, 225 k-points, spin-polarised): 49 s to 4.6 min each on 16 vCPUs, summing to 13 min.", "B3LYP relaxation, 2 runs (6 atoms, 225 k-points, spin-polarised, 5 steps): 5.4 to 8.6 min each on 16 vCPUs.", "Together these used 8.0 vCPU-hours."]}}